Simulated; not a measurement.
{"formula": "Pd5CuAu6", "space_group": "Immm", "property": "Mössbauer parameters", "of": {"nucleus": "197Au"}, "method": {"name": "r²SCAN", "program": "dft", "known_error": "Those of linear gold(I) were 11 to 38% too small, and those of square-planar gold(III) up to 1.9 mm/s off, most of all where the measured one is near zero."}, "notes": ["Spin–orbit coupling is left out, which can move the gradients at and beside Au. In our tests it moved some heavy elements' by next to nothing, and Bi's in Bi₂Se₃ by over half."], "caution": "Some of these results are doubtful; see the notes after them.", "structure": {"cell": {"a": 4.05, "b": 7.763, "c": 12.154}, "sites": [["Pd", "2a", 0, 0, 0], ["Pd", "4i", 0, 0, 0.3353], ["Pd", "4j", 0.5, 0, 0.1664], ["Cu", "2d", 0.5, 0, 0.5], ["Au", "4h", 0, 0.2449, 0.5], ["Au", "8l", 0, 0.2526, 0.1653]], "relaxed_in": "r²SCAN", "starting_structure": "a calculated one from the Alexandria database"}, "values": {"sites": {"Au1": {"isomer_shift_mm_per_s": null, "quadrupole_splitting_mm_per_s": 0.46, "Vzz_1e21_V_per_m2": 3.92, "asymmetry": 0.8, "Vzz_axis": "along a"}, "Au2": {"isomer_shift_mm_per_s": null, "quadrupole_splitting_mm_per_s": 0.37, "Vzz_1e21_V_per_m2": 3.53, "asymmetry": 0.09, "Vzz_axis": "at 15° to its shortest bond (to Cu)"}}}, "ground_state": {"method": "r²SCAN", "program": "dft", "energy_above_hull_meV_per_atom": 17, "magnetic_order": "none"}, "notes_on_the_results": {"notes": ["The parameters are for atoms at rest. Velocities are for the γ ray of 77.3 keV. The splitting has the sign of eQVzz, for the ground level's tabulated quadrupole moment Q of +547 mb (Stone, IAEA, INDC(NDS)-0833, 2021). A site's number counts its element's sites in the structure's order.", "At Au1 the isomer shift comes out as +0.48 mm/s.", "At Au1, a coarser mesh of k-points changes the quadrupole splitting by 0.03 mm/s.", "At Au2 the isomer shift comes out as +0.46 mm/s.", "At Au2, a coarser mesh of k-points changes the quadrupole splitting by 0.03 mm/s.", "By Löwdin's projections in the DFT code, Au1's d orbitals hold 9.73 electrons, and dxy + dx²−y² − (dxz + dyz)/2 − dz² is 0.00, with z along the axis of Vzz; Au2's d orbitals hold 9.73 electrons, and dxy + dx²−y² − (dxz + dyz)/2 − dz² is 0.00, with z along the axis of Vzz. These counts move charge from anions to cations, so they compare only between sites with like neighbours, and to about 0.03 electron. A positive imbalance makes Vzz more positive, but uneven p orbitals, which aren't counted, often outweigh it.", "The isomer shift is against a source in Pt, from the density at the nucleus by a straight line that is fitted to the measured shifts of 12 sites. It misses those by nearly a fifth of their range, so the shift isn't given as a value."]}, "run_times": {"this_property": ["r²SCAN single point with electric field gradients (12 atoms, 1,080 k-points): 68 s on 4 vCPUs (Intel Xeon).", "r²SCAN single point with electric field gradients on a coarser k-mesh as a check (12 atoms, 540 k-points): 34 s on 4 vCPUs (Intel Xeon).", "r²SCAN single point (12 atoms, 540 k-points): 21 s on 16 vCPUs (AMD EPYC).", "Together these used 12 vCPU-minutes."]}}